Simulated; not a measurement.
{"material": "amorphous SiO₂/largely crystalline HfO₂ with an oxide layer of 50% Ca and 50% Mg, at 10.9×10¹⁴ cations/cm²", "family": "thinner and thicker dipole layers between amorphous silica and largely crystalline hafnia", "design": {"dopant": "Ca", "codopant": "Mg", "share": 50, "cations": 12}, "added_cations_1e14_per_cm2": {"Ca": 5.44, "Mg": 5.44}, "method": "Learned potentials made this structure. NEP89 quenched the two films, and PET-MAD relaxed them, and then, with every mass set to 25 u, melted the middle of the stack at 5000 K, held it at 3200 K for 4.5 ps, cooled it to 1400 K in 9 ps and then to 100 K, and relaxed it. r²SCAN at 500 eV (PAW, Γ point, dipole correction) then relaxed it for up to 12 steps, towards 0.12 eV/Å. Atoms tagged 0 stayed where the potentials put them, and those tagged 2 moved as one body. The undoped stacks' and crystalline oxides' values were calculated beforehand in the DFT code, with the same PAW files. A threshold shift is the vacuum step of a blank, which is the same stack with a layer of HfO₂, less this stack's. The blank's layer has as many cations as this one. What HSE06 adds to the blank is taken from a blank with eight. No cell was tested for whether bonds still join the silica to the hafnia.", "check_against_measurements": "At this dose the method failed its check. With La, Al and Y, mean shifts from the blank were 0.37 V off, where predicting no shift gives 0.29, though the three came out in the measured order. From the stack with no layer, which wasn't the check's zero, they were 0.20 V off. The measured values were interpolated or scaled from other doses, and the other elements and quantities are unchecked at this one. No measured shift was compared for Ca. Measured with Mg alone, in other stacks: −0.2 V (Ritzenthaler et al., ICICDT 2015) and −0.5 V (Sato et al., VLSI Symposium 2008), both at unknown doses.", "limits": "There is no silicon channel, gate metal or fixed charge, and the layer was put at the interface by hand. The potentials have no explicit long-range electrostatics. PET-MAD's energies favour large dipoles more than r²SCAN's do, so it probably exaggerates differences between layers. The slab's free faces can set its gap. The melt's height is fixed by an assumed volume for each oxide, which the added thickness mostly repeats.", "note": "This is one small glass. Its step scatters from glass to glass by 0.6 to 1.2 V, depending on the layer, so only the mean of many is a prediction. A state's shares are as the DFT code divides it among the atoms, and another division would give other shares.", "zero_of_the_shifts": "The blank only adds HfO₂ to HfO₂, which should shift nothing, yet its vacuum step lies 0.41 ± 0.05 V from that of the stack with no layer, for an unknown cause. So the zero of these shifts is unsure by about that much, and those from the blank were mostly more negative than the measured ones.", "threshold_shift_of_all_cells_V": {"mean": -1.0, "standard_error": 0.08, "cells": 127, "mean_from_the_stack_with_no_layer": -0.579}, "r2SCAN": {"vacuum_step_hafnia_less_silica_eV": -1.515, "slab_gap_eV": 3.429, "highest_filled_state_shares": {"Si": 0.04, "O": 0.95, "Hf": 0.0, "Mg": 0.0, "Ca": 0.02}, "lowest_empty_state_shares": {"Si": 0.0, "O": 0.4, "Hf": 0.59, "Mg": 0.01, "Ca": 0.01}, "threshold_shift_V": 0.252, "largest_force_left_eV_per_angstrom": 0.108, "dopants": {"Ca": {"effective_coordination_number": 4.65, "oxygen_bond_angstrom": 2.341, "share_of_its_oxygens_on_Si": 0.56, "share_of_its_oxygens_on_Hf": 0.63}, "Mg": {"effective_coordination_number": 4.24, "oxygen_bond_angstrom": 1.99, "share_of_its_oxygens_on_Si": 0.62, "share_of_its_oxygens_on_Hf": 0.52}}, "Si_O_Si_bridges": 37, "oxygens_on_one_Si": 22, "O_O_bonds": 0}, "structure_from_the_learned_potentials": {"cell_angstrom": [10.5, 10.5, 29.0], "elements": "Si Si O O Si O Si O Si Si O O O O O O Si O O Si O O Si O O O O O Si O O O O Si O O Si Si O O Si O Si Si O O Si Si O O O O O O Si O O O O O O O Si O O Si O Si Si O O Si O O O Hf Hf O Hf Hf O Hf Hf O O O O O O Hf O O O O O O O O O Hf Hf O O O Hf Hf O O O Hf O O O O Hf O Hf O O Hf Hf O Hf Hf Hf Hf O O O O O Hf O Hf O O O O O Hf O O O Hf Mg O O O O O Mg Ca O Mg Ca O Ca O O Mg Ca O Mg O Mg Ca Ca O", "tags": "101011110001111000100001101100000001100111100011101010011100011000010001112212221112122122111221222121121112122221211122121121211122221121211122111111111111111111111111", "positions_angstrom": [[1.387, 9.056, 14.304], [3.743, 7.962, 6.064], [0.121, 9.621, 13.368], [6.683, 7.696, 7.959], [8.087, 9.759, 10.508], [1.216, 7.773, 9.433], [6.583, 3.629, 15.574], [2.69, 5.61, 9.14], [7.82, 4.75, 7.117], [2.595, 2.684, 7.393], [5.491, 1.182, 6.23], [4.853, 7.959, 15.31], [6.321, 6.689, 10.421], [7.122, 2.548, 16.677], [7.54, 3.31, 14.299], [7.615, 5.301, 8.635], [2.109, 6.927, 8.373], [10.08, 1.79, 8.23], [0.375, 9.168, 15.685], [6.416, 6.373, 8.843], [4.412, 10.348, 8.192], [3.906, 3.559, 7.712], [4.159, 0.345, 6.656], [7.026, 5.212, 15.726], [8.898, 0.586, 14.858], [9.396, 4.462, 6.954], [1.861, 7.575, 13.906], [5.079, 0.281, 10.843], [6.806, 7.455, 6.347], [1.114, 6.364, 7.241], [6.284, 1.548, 8.727], [2.072, 2.208, 8.83], [2.573, 7.153, 5.212], [4.028, 4.717, 8.833], [5.128, 5.672, 8.18], [0.175, 2.378, 10.793], [10.408, 8.722, 9.309], [6.64, 1.864, 7.161], [7.368, 5.939, 6.092], [1.963, 4.703, 15.173], [6.036, 0.155, 12.234], [4.512, 7.202, 12.296], [9.588, 9.644, 14.643], [9.496, 8.738, 6.419], [3.752, 9.564, 5.764], [1.523, 3.654, 6.72], [4.244, 7.588, 16.73], [10.265, 1.198, 9.711], [4.458, 4.005, 10.202], [0.493, 5.216, 5.024], [6.192, 4.933, 12.382], [6.892, 3.44, 6.884], [1.021, 4.456, 12.14], [9.544, 8.254, 7.98], [1.056, 6.641, 5.649], [8.808, 0.729, 10.349], [0.498, 10.244, 9.482], [5.384, 9.949, 13.521], [3.296, 7.754, 7.628], [2.926, 1.389, 6.503], [8.011, 1.134, 6.764], [6.898, 9.695, 9.396], [10.284, 3.424, 12.097], [10.473, 7.84, 5.467], [5.292, 7.533, 5.731], [9.605, 1.288, 6.736], [10.063, 10.273, 6.354], [5.59, 0.156, 9.292], [0.107, 3.94, 6.016], [7.954, 8.522, 5.877], [10.096, 2.412, 5.627], [5.905, 6.514, 12.039], [2.336, 2.328, 16.478], [8.238, 7.478, 18.254], [1.816, 4.022, 22.159], [8.536, 0.521, 23.541], [6.888, 2.433, 18.774], [4.534, 7.527, 21.966], [3.289, 0.524, 23.55], [5.95, 2.273, 22.44], [3.932, 6.026, 16.918], [1.701, 9.337, 18.479], [1.712, 2.211, 18.474], [9.786, 4.026, 21.955], [0.47, 2.225, 20.284], [9.785, 0.524, 21.959], [4.585, 2.277, 23.917], [5.703, 9.253, 20.262], [4.535, 0.527, 21.963], [0.702, 5.774, 22.441], [0.077, 3.501, 18.009], [5.317, 7.822, 18.044], [8.411, 2.183, 20.168], [9.784, 7.525, 21.956], [1.815, 7.525, 22.161], [5.62, 0.629, 18.391], [9.833, 2.276, 23.915], [7.393, 9.274, 23.965], [7.392, 5.769, 23.97], [6.917, 9.356, 18.453], [5.95, 9.274, 22.443], [3.081, 6.025, 19.942], [5.286, 3.809, 18.243], [2.142, 2.274, 23.976], [9.645, 7.659, 19.757], [9.54, 0.518, 19.812], [2.946, 0.491, 18.222], [2.143, 9.274, 23.975], [0.45, 9.235, 20.245], [3.287, 7.524, 23.552], [7.064, 0.523, 22.149], [4.535, 4.031, 21.965], [1.815, 0.524, 22.162], [9.755, 5.6, 14.457], [0.702, 2.273, 22.444], [5.632, 2.311, 20.371], [3.381, 4.126, 16.361], [5.635, 5.82, 20.256], [9.834, 9.27, 23.915], [8.539, 7.52, 23.542], [9.621, 3.826, 19.768], [7.392, 2.271, 23.964], [4.274, 0.541, 19.839], [4.412, 7.5, 19.95], [0.701, 9.273, 22.444], [7.953, 5.238, 13.632], [7.065, 4.024, 22.15], [2.992, 8.567, 17.07], [8.144, 0.609, 18.242], [3.13, 9.134, 19.896], [7.062, 7.521, 22.157], [3.287, 4.023, 23.552], [9.834, 5.771, 23.912], [8.538, 4.021, 23.54], [0.015, 5.722, 20.144], [0.426, 0.458, 18.291], [4.584, 5.774, 23.927], [7.35, 9.686, 11.934], [2.142, 5.774, 23.972], [4.155, 4.136, 19.835], [2.703, 9.949, 14.387], [7.937, 4.254, 18.846], [4.586, 9.276, 23.921], [5.948, 5.771, 22.448], [3.885, 8.417, 13.621], [4.99, 3.404, 15.387], [2.595, 4.154, 18.342], [3.154, 2.297, 19.975], [10.223, 2.485, 13.405], [7.059, 7.054, 13.138], [1.163, 5.745, 13.698], [3.893, 0.318, 16.086], [8.788, 4.093, 11.977], [1.543, 5.778, 18.801], [6.56, 3.367, 10.898], [6.697, 9.622, 16.469], [6.587, 5.764, 17.981], [0.594, 7.508, 18.251], [9.222, 8.605, 10.422], [6.608, 8.599, 14.616], [0.322, 3.202, 15.488], [6.682, 1.62, 12.393], [7.719, 0.736, 16.349], [8.424, 9.307, 19.986], [8.368, 1.83, 13.384], [2.412, 3.206, 10.722], [9.637, 7.117, 16.274], [8.556, 8.459, 14.854]]}, "structure_after_r2SCAN": {"cell_angstrom": [10.5, 10.5, 29.0], "elements": "Si Si O O Si O Si O Si Si O O O O O O Si O O Si O O Si O O O O O Si O O O O Si O O Si Si O O Si O Si Si O O Si Si O O O O O O Si O O O O O O O Si O O Si O Si Si O O Si O O O Hf Hf O Hf Hf O Hf Hf O O O O O O Hf O O O O O O O O O Hf Hf O O O Hf Hf O O O Hf O O O O Hf O Hf O O Hf Hf O Hf Hf Hf Hf O O O O O Hf O Hf O O O O O Hf O O O Hf Mg O O O O O Mg Ca O Mg Ca O Ca O O Mg Ca O Mg O Mg Ca Ca O", "tags": "101011110001111000100001101100000001100111100011101010011100011000010001112212221112122122111221222121121112122221211122121121211122221121211122111111111111111111111111", "positions_angstrom": [[1.126, 8.926, 14.211], [3.743, 7.962, 6.064], [-0.175, 9.469, 13.315], [6.683, 7.696, 7.959], [8.072, 9.709, 10.51], [1.214, 7.76, 9.441], [6.219, 3.409, 15.308], [2.682, 5.603, 9.134], [7.82, 4.75, 7.117], [2.595, 2.684, 7.393], [5.491, 1.182, 6.23], [4.441, 7.756, 15.101], [6.279, 6.702, 10.408], [6.618, 2.287, 16.423], [7.319, 3.12, 14.141], [7.615, 5.301, 8.635], [2.109, 6.927, 8.373], [10.08, 1.79, 8.23], [0.135, 9.035, 15.628], [6.416, 6.373, 8.843], [4.412, 10.348, 8.192], [3.906, 3.559, 7.712], [4.159, 0.345, 6.656], [6.668, 4.991, 15.517], [8.664, 0.469, 14.791], [9.396, 4.462, 6.954], [1.59, 7.466, 13.75], [4.995, 0.132, 10.751], [6.806, 7.455, 6.347], [1.114, 6.364, 7.241], [6.284, 1.548, 8.727], [2.072, 2.208, 8.83], [2.573, 7.153, 5.212], [4.028, 4.717, 8.833], [5.128, 5.672, 8.18], [0.128, 2.361, 10.728], [10.397, 8.692, 9.317], [6.64, 1.864, 7.161], [7.368, 5.939, 6.092], [1.631, 4.597, 15.062], [5.89, 0.003, 12.152], [4.285, 7.039, 12.133], [9.325, 9.51, 14.612], [9.496, 8.738, 6.419], [3.752, 9.564, 5.764], [1.523, 3.654, 6.72], [3.781, 7.312, 16.473], [10.232, 1.157, 9.696], [4.404, 3.983, 10.195], [0.493, 5.216, 5.024], [6.01, 4.818, 12.234], [6.892, 3.44, 6.884], [0.782, 4.436, 12.077], [9.544, 8.254, 7.98], [1.056, 6.641, 5.649], [8.792, 0.686, 10.385], [0.474, 10.216, 9.472], [5.158, 9.758, 13.359], [3.296, 7.754, 7.628], [2.926, 1.389, 6.503], [8.011, 1.134, 6.764], [6.933, 9.692, 9.348], [10.098, 3.35, 11.994], [10.473, 7.84, 5.467], [5.292, 7.533, 5.731], [9.605, 1.288, 6.736], [10.063, 10.273, 6.354], [5.604, 0.117, 9.25], [0.107, 3.94, 6.016], [7.954, 8.522, 5.877], [10.096, 2.412, 5.627], [5.71, 6.408, 11.947], [1.91, 2.12, 16.223], [7.633, 7.235, 17.999], [1.148, 3.767, 21.859], [7.867, 0.266, 23.241], [6.298, 2.17, 18.51], [3.866, 7.272, 21.666], [2.621, 0.268, 23.251], [5.282, 2.018, 22.141], [3.717, 5.72, 16.687], [1.074, 9.069, 18.074], [1.154, 1.957, 18.161], [9.118, 3.77, 21.655], [-0.147, 1.981, 19.978], [9.117, 0.269, 21.659], [3.917, 2.022, 23.617], [5.056, 9.03, 19.992], [3.866, 0.272, 21.663], [0.034, 5.518, 22.141], [-0.439, 3.38, 17.749], [4.785, 7.644, 17.811], [7.807, 1.946, 19.906], [9.116, 7.27, 21.656], [1.147, 7.27, 21.861], [4.99, 0.38, 18.083], [9.165, 2.021, 23.615], [6.725, 9.019, 23.665], [6.724, 5.514, 23.67], [6.333, 9.114, 18.214], [5.282, 9.018, 22.143], [2.433, 5.78, 19.648], [4.68, 3.498, 17.926], [1.474, 2.019, 23.676], [9.034, 7.42, 19.491], [8.957, 0.281, 19.525], [2.349, 0.199, 17.88], [1.475, 9.019, 23.676], [-0.17, 8.998, 19.913], [2.619, 7.269, 23.253], [6.396, 0.268, 21.849], [3.867, 3.776, 21.665], [1.146, 0.269, 21.863], [9.464, 5.413, 14.368], [0.034, 2.018, 22.144], [5.003, 2.056, 20.074], [3.039, 3.856, 16.154], [4.986, 5.554, 19.951], [9.166, 9.015, 23.615], [7.87, 7.265, 23.242], [9.01, 3.585, 19.489], [6.723, 2.016, 23.664], [3.637, 0.249, 19.532], [3.74, 7.253, 19.645], [0.033, 9.018, 22.144], [7.689, 5.055, 13.496], [6.397, 3.768, 21.851], [2.425, 8.108, 16.847], [7.542, 0.384, 18.023], [2.479, 8.869, 19.562], [6.393, 7.266, 21.857], [2.619, 3.768, 23.252], [9.165, 5.516, 23.612], [7.87, 3.766, 23.24], [-0.602, 5.474, 19.896], [-0.178, 0.245, 17.977], [3.916, 5.519, 23.627], [7.277, 9.608, 11.906], [1.473, 5.519, 23.672], [3.555, 3.884, 19.539], [2.434, 9.826, 14.244], [7.331, 4.001, 18.569], [3.918, 9.021, 23.622], [5.279, 5.516, 22.148], [3.581, 8.286, 13.396], [4.63, 3.214, 15.048], [2.066, 3.916, 18.063], [2.538, 2.015, 19.663], [10.005, 2.375, 13.268], [6.806, 6.916, 13.112], [0.88, 5.666, 13.62], [3.637, 0.209, 15.92], [8.585, 3.972, 11.832], [0.89, 5.455, 18.508], [6.442, 3.205, 10.805], [6.194, 9.454, 16.232], [5.987, 5.53, 17.72], [-0.036, 7.22, 17.978], [9.213, 8.56, 10.432], [6.261, 8.4, 14.488], [-0.087, 3.176, 15.321], [6.486, 1.481, 12.324], [7.301, 0.509, 16.117], [7.808, 9.067, 19.729], [8.206, 1.634, 13.245], [2.277, 3.353, 10.667], [9.085, 6.822, 16.143], [8.245, 8.37, 14.834]]}, "run_times": ["melt and quench of 2 cells with the learned potential PET-MAD, 64 runs (168 atoms): 3,122 to 6,261 s each on 4 vCPUs (AMD EPYC, Intel Xeon).", "r²SCAN relaxation, 127 runs (168 atoms): 114 to 1,164 s each on 16 vCPUs (AMD EPYC, Intel Xeon).", "HSE06 single point, 4 runs (168 atoms): 612 to 856 s each on 16 vCPUs (AMD EPYC, Intel Xeon)."]}